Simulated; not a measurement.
{"series": "Br atoms through openings in monolayer h-BN", "what_changes": "the opening", "about": "These values are gathered from the members' own records, and the series may have further members that aren't given here. A pair of members is compared in the methods that have both. The methods disagree on it if two put it in opposite orders, each by more than any stated margin, and it's otherwise too close to tell if one is within that margin. Signs are counted likewise. A percentage is null where the mean size is within the margin. Agreement between methods doesn't show that they're right.", "quantities": [{"quantity": "the barrier for one neutral atom to pass through, from where it lands on the upper face (0 where it falls into the opening; a low one can hide a deep trap, as it leaves out the energy to get away), in eV", "methods_and_checks": ["Plane-wave PAW DFT in VASP 6.6.1, on a neutral, free-standing sheet. r²SCAN+rVV10 (in TaS₂ and NbS₂, rev-vdW-DF2) relaxed the minima and paths, which the learned potential PET-MAD-S 1.6 proposed, and the other functionals are single points at its structures. Energies are static, with no zero-point terms. This kind missed its only measured barrier: r²SCAN+rVV10 gives 4.2 eV for H through flat graphene, four times the 1.0 eV that one lab infers for it (Sun et al., arXiv:1912.09220), perhaps of another process. H's binding to graphene is within 3% of a value inferred from its lifetime on graphite, and Si's bond in graphene's vacancy within 4% of its imaged length. Six of seven observed sites or moments are right. The exception is H on h-BN, which is seen on B in a thin film, and here rests unbonded. Nothing is checked for the chalcogenides, or for a barrier at a defect. The search can miss a lower path or minimum. Two random cases that were searched again, harder and from another seed, gave the same within 1 meV, which is too few to say how often. The cell's size is still untested for atoms. The other functionals are at the main one's lattice constant, so part of their spread is strain. In graphene and h-BN, RPBE gains about 0.8 eV for each Å by which the sheet's bonds lengthen in all, which can be most of a low barrier, and rev-vdW-DF2 a third of that. "], "members": [{"member": "a 21.8° tilt boundary of pentagons and heptagons, with B–B bonds", "note": "In r²SCAN+rVV10 the top lies 6.3 eV over the free atom, so a landed atom leaves the sheet more easily than it passes, unless leaving has as high a barrier, which wasn't calculated. 1 of the proposed minima didn't relax in DFT, and could be lower.", "r²SCAN+rVV10": 7.64, "HSE06+D3(BJ)": 7.77, "rev-vdW-DF2": 7.44, "RPBE+D3(0)": 7.35}, {"member": "a 21.8° tilt boundary of pentagons and heptagons, with N–N bonds", "note": "In r²SCAN+rVV10 the top lies 6.0 eV over the free atom, so a landed atom leaves the sheet more easily than it passes, unless leaving has as high a barrier, which wasn't calculated. 3 of the proposed minima didn't relax in DFT, and could be lower.", "r²SCAN+rVV10": 6.84, "HSE06+D3(BJ)": 7.14, "rev-vdW-DF2": 6.45, "RPBE+D3(0)": 6.25}, {"member": "a Stone–Wales defect", "note": "In the atom's deepest minimum the rotated bond has turned back, so the defect is gone, which gains the sheet alone 7.1 eV in r²SCAN+rVV10. The lowest path that was found goes by way of that healed sheet, so its top is no barrier for passing through the defect, and neither that nor a binding energy is given. At the top of the path the guest has pulled one of the sheet's atoms from its place."}, {"member": "no defect", "note": "In r²SCAN+rVV10 the top lies 10.1 eV over the free atom, so a landed atom leaves the sheet more easily than it passes, unless leaving has as high a barrier, which wasn't calculated.", "r²SCAN+rVV10": 10.59, "HSE06+D3(BJ)": 10.9, "rev-vdW-DF2": 10.02, "RPBE+D3(0)": 9.72}, {"member": "a single B vacancy", "note": "In r²SCAN+rVV10 the top lies 0.5 eV over the free atom, so a landed atom leaves the sheet more easily than it passes, unless leaving has as high a barrier, which wasn't calculated.", "r²SCAN+rVV10": 2.61, "HSE06+D3(BJ)": 2.56, "rev-vdW-DF2": 2.0, "RPBE+D3(0)": 2.35}, {"member": "a single B vacancy whose 3 rim atoms are replaced by O", "note": "In r²SCAN+rVV10 the top lies 4.4 eV over the free atom, so a landed atom leaves the sheet more easily than it passes, unless leaving has as high a barrier, which wasn't calculated.", "r²SCAN+rVV10": 4.88, "HSE06+D3(BJ)": 4.84, "rev-vdW-DF2": 4.75, "RPBE+D3(0)": 4.69}, {"member": "a single N vacancy", "note": "In r²SCAN+rVV10 the top lies 2.6 eV over the free atom, so a landed atom leaves the sheet more easily than it passes, unless leaving has as high a barrier, which wasn't calculated. In r²SCAN+rVV10 the cell's moment is 0 μB at the upper landing and 2 at the top, so the barrier assumes that the spin changes freely on the way.", "r²SCAN+rVV10": 6.54, "HSE06+D3(BJ)": 6.57, "rev-vdW-DF2": 6.65, "RPBE+D3(0)": 6.88}, {"member": "a divacancy", "note": "In r²SCAN+rVV10 the top lies 2.9 eV under the free atom, so the barrier and any rate are only those of moving between two bound sites, and not of getting free. In r²SCAN+rVV10 the opening holds the atom 3.2 eV more tightly than the perfect sheet's face does, so getting away costs more than passing.", "r²SCAN+rVV10": 0.84, "HSE06+D3(BJ)": 0.77, "rev-vdW-DF2": 0.72, "RPBE+D3(0)": 0.91}, {"member": "a four-atom hole (one B and its three neighbours)", "note": "At the top the sheet's bonds are 0.55 Å shorter in all than at the landing. By a fit across our cases, that alone raises RPBE+D3(0)'s value by about 0.4 eV, as the sheet isn't at its own lattice constant, so the spread here isn't that of the fully relaxed methods.", "r²SCAN+rVV10": 1.54, "HSE06+D3(BJ)": 1.34, "rev-vdW-DF2": 1.55, "RPBE+D3(0)": 1.86}, {"member": "a four-atom hole (one N and its three neighbours)", "note": "In r²SCAN+rVV10 no hump of the path rises 0.02 eV over its highest minimum, so that minimum is given as its top. A trap lies on the path, out of which the atom has to climb about 0.9 eV in r²SCAN+rVV10, more than the barrier from above. In r²SCAN+rVV10 the top lies 2.3 eV under the free atom, so the barrier and any rate are only those of moving between two bound sites, and not of getting free. In r²SCAN+rVV10 the opening holds the atom 2.7 eV more tightly than the perfect sheet's face does, so getting away costs more than passing.", "r²SCAN+rVV10": 0.0, "HSE06+D3(BJ)": 0.0, "rev-vdW-DF2": 0.0, "RPBE+D3(0)": 0.0}, {"member": "a four-atom hole (one N and its three neighbours) whose 6 rim atoms are replaced by O", "note": "In r²SCAN+rVV10 the top lies 1.4 eV over the free atom, so a landed atom leaves the sheet more easily than it passes, unless leaving has as high a barrier, which wasn't calculated.", "r²SCAN+rVV10": 1.71, "HSE06+D3(BJ)": 1.79, "rev-vdW-DF2": 1.68, "RPBE+D3(0)": 1.96}, {"member": "a four-atom hole (one N and its three neighbours) whose 6 rim atoms each carry one H", "note": "In r²SCAN+rVV10 the top lies 1.1 eV over the free atom, so a landed atom leaves the sheet more easily than it passes, unless leaving has as high a barrier, which wasn't calculated. At the top the sheet's bonds are 0.35 Å longer in all than at the landing. By a fit across our cases, that alone lowers RPBE+D3(0)'s value by about 0.3 eV, as the sheet isn't at its own lattice constant, so the spread here isn't that of the fully relaxed methods.", "r²SCAN+rVV10": 1.79, "HSE06+D3(BJ)": 1.85, "rev-vdW-DF2": 1.69, "RPBE+D3(0)": 1.78}, {"member": "a six-atom hole (one ring)", "note": "From above the atom relaxes as far as it does from below, so no barrier was found on the way in. What holds it back is the depth of its minimum. In r²SCAN+rVV10 the opening holds the atom 2.9 eV more tightly than the perfect sheet's face does, so getting away costs more than passing.", "r²SCAN+rVV10": 0.0}, {"member": "a six-atom hole (one ring) whose 6 rim atoms each carry one H", "note": "In r²SCAN+rVV10 the top lies 0.8 eV over the free atom, so a landed atom leaves the sheet more easily than it passes, unless leaving has as high a barrier, which wasn't calculated. At the top the sheet's bonds are 0.70 Å longer in all than at the landing. By a fit across our cases, that alone lowers RPBE+D3(0)'s value by about 0.6 eV, as the sheet isn't at its own lattice constant, so the spread here isn't that of the fully relaxed methods.", "r²SCAN+rVV10": 1.4, "HSE06+D3(BJ)": 1.56, "rev-vdW-DF2": 1.22, "RPBE+D3(0)": 1.11}], "agreement": {"margin": 0.1, "all methods": {"on_each_member's_sign": {"agree": 11, "disagree": 0, "too_close_to_tell": 1}, "on_each_pair's_order": {"agree": 61, "disagree": 2, "too_close_to_tell": 3}}, "HSE06+D3(BJ) against r²SCAN+rVV10": {"on_each_member's_sign": {"agree": 11, "disagree": 0, "too_close_to_tell": 1}, "on_each_pair's_order": {"agree": 64, "disagree": 1, "too_close_to_tell": 1}, "mean_difference": 0.0592, "mean_absolute_difference_as_percent_of_the_mean_size": 3.1, "mean_absolute_difference_in_changes_between_members_as_percent_of_their_mean_size": 4.6}, "rev-vdW-DF2 against r²SCAN+rVV10": {"on_each_member's_sign": {"agree": 11, "disagree": 0, "too_close_to_tell": 1}, "on_each_pair's_order": {"agree": 64, "disagree": 1, "too_close_to_tell": 1}, "mean_difference": -0.184, "mean_absolute_difference_as_percent_of_the_mean_size": 5.3, "mean_absolute_difference_in_changes_between_members_as_percent_of_their_mean_size": 6.8}, "RPBE+D3(0) against r²SCAN+rVV10": {"on_each_member's_sign": {"agree": 11, "disagree": 0, "too_close_to_tell": 1}, "on_each_pair's_order": {"agree": 62, "disagree": 1, "too_close_to_tell": 3}, "mean_difference": -0.127, "mean_absolute_difference_as_percent_of_the_mean_size": 7.5, "mean_absolute_difference_in_changes_between_members_as_percent_of_their_mean_size": 11.2}}}, {"quantity": "the atom's binding energy in the deepest minimum that was found at the opening with the sheet's atoms in their places, from the free atom (positive where it binds), in eV", "methods_and_checks": ["Plane-wave PAW DFT in VASP 6.6.1, on a neutral, free-standing sheet. r²SCAN+rVV10 (in TaS₂ and NbS₂, rev-vdW-DF2) relaxed the minima and paths, which the learned potential PET-MAD-S 1.6 proposed, and the other functionals are single points at its structures. Energies are static, with no zero-point terms. This kind missed its only measured barrier: r²SCAN+rVV10 gives 4.2 eV for H through flat graphene, four times the 1.0 eV that one lab infers for it (Sun et al., arXiv:1912.09220), perhaps of another process. H's binding to graphene is within 3% of a value inferred from its lifetime on graphite, and Si's bond in graphene's vacancy within 4% of its imaged length. Six of seven observed sites or moments are right. The exception is H on h-BN, which is seen on B in a thin film, and here rests unbonded. Nothing is checked for the chalcogenides, or for a barrier at a defect. The search can miss a lower path or minimum. Two random cases that were searched again, harder and from another seed, gave the same within 1 meV, which is too few to say how often. The cell's size is still untested for atoms. The other functionals are at the main one's lattice constant, so part of their spread is strain. In graphene and h-BN, RPBE gains about 0.8 eV for each Å by which the sheet's bonds lengthen in all, which can be most of a low barrier, and rev-vdW-DF2 a third of that. "], "members": [{"member": "a 21.8° tilt boundary of pentagons and heptagons, with B–B bonds", "note": "1 of the proposed minima didn't relax in DFT, and could be lower.", "r²SCAN+rVV10": 1.33, "HSE06+D3(BJ)": 1.2, "rev-vdW-DF2": 1.32, "RPBE+D3(0)": 1.22}, {"member": "a 21.8° tilt boundary of pentagons and heptagons, with N–N bonds", "note": "3 of the proposed minima didn't relax in DFT, and could be lower.", "r²SCAN+rVV10": 0.95, "HSE06+D3(BJ)": 0.79, "rev-vdW-DF2": 1.01, "RPBE+D3(0)": 0.97}, {"member": "no defect", "r²SCAN+rVV10": 0.52, "HSE06+D3(BJ)": 0.43, "rev-vdW-DF2": 0.59, "RPBE+D3(0)": 0.48}, {"member": "a single B vacancy", "r²SCAN+rVV10": 2.08, "HSE06+D3(BJ)": 2.18, "rev-vdW-DF2": 2.27, "RPBE+D3(0)": 2.09}, {"member": "a single B vacancy whose 3 rim atoms are replaced by O", "r²SCAN+rVV10": 0.52, "HSE06+D3(BJ)": 0.42, "rev-vdW-DF2": 0.58, "RPBE+D3(0)": 0.46}, {"member": "a single N vacancy", "r²SCAN+rVV10": 3.99, "HSE06+D3(BJ)": 4.08, "rev-vdW-DF2": 3.97, "RPBE+D3(0)": 3.79}, {"member": "a divacancy", "r²SCAN+rVV10": 3.75, "HSE06+D3(BJ)": 3.72, "rev-vdW-DF2": 3.28, "RPBE+D3(0)": 3.01}, {"member": "a four-atom hole (one B and its three neighbours)", "r²SCAN+rVV10": 1.77, "HSE06+D3(BJ)": 1.66, "rev-vdW-DF2": 1.57, "RPBE+D3(0)": 1.38}, {"member": "a four-atom hole (one N and its three neighbours)", "r²SCAN+rVV10": 3.25, "HSE06+D3(BJ)": 3.26, "rev-vdW-DF2": 2.23, "RPBE+D3(0)": 1.64}, {"member": "a four-atom hole (one N and its three neighbours) whose 6 rim atoms are replaced by O", "note": "In r²SCAN+rVV10 a minimum away from the opening lies 0.18 eV deeper.", "r²SCAN+rVV10": 0.32, "HSE06+D3(BJ)": 0.26, "rev-vdW-DF2": 0.34, "RPBE+D3(0)": 0.28}, {"member": "a four-atom hole (one N and its three neighbours) whose 6 rim atoms each carry one H", "r²SCAN+rVV10": 0.71, "HSE06+D3(BJ)": 0.56, "rev-vdW-DF2": 0.8, "RPBE+D3(0)": 0.71}, {"member": "a six-atom hole (one ring)", "r²SCAN+rVV10": 3.47, "HSE06+D3(BJ)": 3.37, "rev-vdW-DF2": 3.53, "RPBE+D3(0)": 3.23}, {"member": "a six-atom hole (one ring) whose 6 rim atoms each carry one H", "r²SCAN+rVV10": 0.61, "HSE06+D3(BJ)": 0.48, "rev-vdW-DF2": 0.69, "RPBE+D3(0)": 0.61}], "agreement": {"margin": 0.1, "all methods": {"on_each_member's_sign": {"agree": 13, "disagree": 0}, "on_each_pair's_order": {"agree": 72, "disagree": 2, "too_close_to_tell": 4}}, "HSE06+D3(BJ) against r²SCAN+rVV10": {"on_each_member's_sign": {"agree": 13, "disagree": 0}, "on_each_pair's_order": {"agree": 74, "disagree": 0, "too_close_to_tell": 4}, "mean_difference": -0.0662, "mean_absolute_difference_as_percent_of_the_mean_size": 5.4, "mean_absolute_difference_in_changes_between_members_as_percent_of_their_mean_size": 6.1}, "rev-vdW-DF2 against r²SCAN+rVV10": {"on_each_member's_sign": {"agree": 13, "disagree": 0}, "on_each_pair's_order": {"agree": 72, "disagree": 1, "too_close_to_tell": 5}, "mean_difference": -0.0838, "mean_absolute_difference_as_percent_of_the_mean_size": 10.1, "mean_absolute_difference_in_changes_between_members_as_percent_of_their_mean_size": 18.9}, "RPBE+D3(0) against r²SCAN+rVV10": {"on_each_member's_sign": {"agree": 13, "disagree": 0}, "on_each_pair's_order": {"agree": 72, "disagree": 2, "too_close_to_tell": 4}, "mean_difference": -0.262, "mean_absolute_difference_as_percent_of_the_mean_size": 14.9, "mean_absolute_difference_in_changes_between_members_as_percent_of_their_mean_size": 26.4}}}]}